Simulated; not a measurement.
{"formula": "LiGdYbS3", "space_group": "C2/m", "property": "orbital make-up of the electronic states", "method": {"name": "r²SCAN, with Löwdin's projections of the states", "program": "our DFT code", "known_error": "In our tests on 61 crystals, our DFT code and VASP agreed within 0.05 eV on a centre and 1 point on a share nine times in ten, but another choice of orbitals often changes a share by 10 to 60% of itself, and typically moves a centre by 0.1 eV, or by 0.3 for an early metal's d and 0.7 for a metal's p."}, "notes": ["Our DFT code projects the states on free atoms' orbitals, made orthogonal by Löwdin's method, and our own script averages over energy, so counts and shares are approximate.", "The values leave out spin–orbit coupling.", "The remaining notes are on the crystal's structure and ground state.", "r²SCAN binds trivalent Yb too weakly, by about 0.6 eV for each Yb atom beyond its usual error, and divalent YbCl₂ by 0.4, in our tests against measurement.", "r²SCAN can choose the wrong magnetic order in a metal."], "caution": "The crystal's structure or ground state is in some doubt; see the notes after the results.", "structure": {"cell": {"a": 16.822, "b": 3.837, "c": 8.022, "beta": 104.11}, "sites": [["Li", "4i", -0.0032, 0, 0.6978], ["Gd", "4i", 0.3334, 0, 0.4038], ["Yb", "4i", 0.3673, 0, 0.9332], ["S", "2a", 0, 0, 0], ["S", "2d", 0, 0.5, 0.5], ["S", "4i", 0.1651, 0, 0.344], ["S", "4i", 0.177, 0, 0.8406]], "relaxed_in": "r²SCAN", "starting_structure": "a calculated one from the Open Quantum Materials Database"}, "values": {"filled_shells": null, "shares_at_the_fermi_level_percent": null}, "ground_state": {"method": "r²SCAN", "program": "our DFT code", "energy_above_hull_meV_per_atom": 41, "magnetic_order": "antiferromagnetic", "kind_of_order_is_decided_in_this_method": false}, "notes_on_the_results": {"notes": ["A run for this analysis departs from the ground state's: a moment differs by 0.15 μB. So one of the two isn't converged, or they are in different states. For that reason its figures, which follow, don't count as the crystal's values. Filled states per atom, of the shells that this analysis covers, with their centre, and in brackets their mean energies around the 10% and the 90% mark: Gd 5d, 1.9 electrons at −5.30 eV (−13.38 to −2.21); Gd 4f, 7.1 electrons at −6.01 eV (−6.08 to −5.84); Yb 5d, 1.5 electrons at −6.40 eV (−13.79 to −2.69); Yb 4f, 13.6 electrons at −0.20 eV (−0.32 to −0.09); S 3p, 4.8 electrons at −4.03 eV (−5.42 to −2.72). Energies are from the Fermi level, and states are counted down to −12 eV, or −17 for Gd 5d, Yb 5d and S 3p. A shell may have gaps between its marks, and a little weight in a distant band can pull either one far out. The d shells of Gd and Yb are wide enough to take in part of their neighbours' states, so their counts can be too high.", "A run for this analysis departs from the ground state's: a moment differs by 0.15 μB. So one of the two isn't converged, or they are in different states. For that reason its figures, which follow, don't count as the crystal's values. States at the Fermi level, per eV and per atom of each element: Gd 5d 0.025, Gd 4f 0.003, Yb 5d 0.013, Yb 4f 2.273 and S 3p 0.007. So the states there are 1% Gd 5d, 1% Yb 5d, 97% Yb 4f and 1% S 3p. All the states, of both spins, per eV and atom: 0.390 at the Fermi level. Below it they average 6.681 over 0.3 eV and 1.539 over 1.5 eV, and above it 0.161 and 0.959. Averaged over about 0.1 eV, the curve that gives those means has 1.857 at its own Fermi level, so the figures at the Fermi level depend much on how the states are smeared and sampled. Within 1.5 eV of the Fermi level, and averaged over about 0.1 eV, that density is highest (8.21) at −0.20 eV, and stays above half of that from −0.33 to −0.08 eV. Unaveraged, it is under 0.002, as in a gap or a very light band, from about −2.19 to −0.64 eV.", "The remaining notes are on the crystal's structure and ground state.", "The magnetic order is undecided, since the lowest states are too close to rank with confidence.", "r²SCAN puts ytterbium's filled 4f states too high, which often closes a gap. In that functional the crystal's electrons nearly fill whole bands, so the real one may well be a semiconductor.", "Spin–orbit coupling takes the ground state's density of states at the Fermi level from 0.39 to 1.88 per eV per atom. So large a change may come from a sharp peak, and is then unreliable."]}, "run_times": {"this_property": ["Our DFT code, r²SCAN single point with density of states (12 atoms, 500 k-points, 2,916-point k-mesh for the density of states, spin-polarised): 21 min on 16 vCPUs (Intel Xeon).", "Our DFT code, r²SCAN single point with density of states (12 atoms, 1,372 k-points, 2,916-point k-mesh for the density of states, spin-polarised): 27 min on 32 vCPUs (Intel Xeon).", "Together these used 20 vCPU-hours."]}}